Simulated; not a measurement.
{"formula": "Cr2AlC", "space_group": "P6_3/mmc", "property": "sound speeds, the Debye temperature, and rough estimates of the thermal conductivity", "method": {"name": "Christoffel's equation for sound, starting from the crystal as relaxed in optB86b-vdW", "program": "VASP 6.6.1", "run_in": "optB86b-vdW", "by_quantity": ["Debye temperature, longitudinal speed of sound, transverse speed of sound: optB86b-vdW, from the elastic constants"], "in_general": "The elastic constants, from strained cells in the ground state's own method, give the speeds and the Debye temperature. Cahill's model gives the conductivity of a glass, and Slack's formula a rough one for the crystal, with no scattering calculated and the anharmonicity guessed from Poisson's ratio. In our test on 51 measured crystals, with r²SCAN's elastic constants, Slack's was typically off by a factor of 2.6, either way. The ground state's own program gives the stresses. Our own scripts fit the elastic constants to them, and apply the published formulas."}, "values": {"longitudinal_sound_speed_of_a_polycrystal_in_km/s": 8.18, "shear_sound_speed_of_a_polycrystal_in_km/s": 5.0, "Debye_mean_of_the_sound_speeds_in_km/s": 5.52, "highest_sound_speed_in_any_direction_in_km/s": 8.24, "lowest_sound_speed_in_any_direction_in_km/s": 4.83, "acoustic_impedance_of_a_polycrystal_in_MRayl": 44.1, "Debye_temperature_from_the_elastic_constants_in_K": 739, "least_lattice_thermal_conductivity_at_300_K_by_Cahill's_model_in_W/(m_K)": 1.5, "lattice_thermal_conductivity_at_300_K_by_Slack's_formula_in_W/(m_K)": null}, "structure": {"cell": {"a": 2.834, "c": 12.652}, "sites": [["Cr", "4f", "1/3", "2/3", 0.5849], ["Al", "2c", "1/3", "2/3", 0.25], ["C", "2a", 0, 0, 0]], "relaxed_in": "optB86b-vdW", "starting_structure": "a calculated one from the Materials Project"}, "notes_on_the_results": {"notes": ["Sound, from the elastic constants by VASP's optB86b-vdW: in a polycrystal 8.18 km/s lengthwise and 5.00 in shear, from a bulk modulus of 181 GPa, a shear modulus of 135 GPa and a density of 5.40 g/cm³. Its acoustic impedance is 44.1 MRayl.", "The three waves' speeds in km/s are 8.12, 5.13 and 5.02 along a; 8.14, 5.02 and 5.02 along c. Over all directions they range from 4.83 to 8.24.", "Debye temperature: 739 K, from a mean speed of 5.52 km/s, which is over the single crystal's directions and weights the slowest waves most.", "Cahill's model gives 1.50 W/(m K) at 300 K for the conductivity that its lattice would have as a glass, which is roughly the least that it could have.", "In optB86b-vdW it is a metal, whose electrons carry and scatter heat, so Slack's estimate is left out."]}, "run_times": {"this_calculation": ["The learned potential PET-OMat, finite-difference Hessian to precondition DFT's relaxation, 7 runs (16 atoms): 10 to 15 s each on 4 vCPUs (Intel Xeon), summing to 83 s.", "VASP, optB86b-vdW relaxation in a fixed cell for the elastic constants, 7 runs (16 atoms, 1,200 k-points, spin-polarised): from 15 min (2 steps) to 85 min (3 steps) on 32 vCPUs, summing to 7.6 h.", "Together these used 242 vCPU-hours."]}}